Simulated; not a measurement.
{"case": "Sb in place of Si at the interface of C49-TiSi₂(021) on Si(110)", "method": "The results below are calculated by density functional theory, and not measured. Each follows the name of its functional. The learned potential PET-MAD relaxed 288 starting structures. From its lowest, undistorted sites and displacements of the best, r²SCAN in our DFT code (PAW, 500 eV, Gaussian smearing of 0.1 eV) relaxed 28 to 0.02 eV/Å on a shifted 3×3 k-mesh, and gave the listed sites' values on 5×5. The slab has a dipole correction. Its two ends are held, at the distance that PET-MAD's relaxation or else the clean cell gave, unless r²SCAN's stress across it was over 0.3 GPa and so reset that. HSE06, also in our DFT code, ran on the whole cell at r²SCAN's structures. Its value is its difference from r²SCAN on 3×3, added to r²SCAN's. Taking that on 2×2 instead moves the energies and shifts that are given by up to 0.01 eV. For 3 of HSE06's sites our DFT code warned that a state with a gap or unpaired electrons might lie lower, which wasn't pursued. Band edges are the bulk crystal's in the same functional, placed in the cell by the potential at its atoms. For the lower density, only each region's lowest site, and any undistorted rival of a distorted one, were relaxed again by r²SCAN in a wider cell, with spin where they had it and values on 2×3. The meshes leave a change of under about 0.03 eV between the densities unresolved. A site has spin only where a moment is given. Nothing has spin–orbit coupling.", "check_against_measurements": "This method failed its check against measurements: r²SCAN missed 14 segregation and partition energies at silicides and germanides by 0.46 eV (root mean square), against 0.28 eV for guessing zero, though nearly all of those rest on one study each and about half weren't at equilibrium. Its shifts at the lowest site missed 22 measured changes in the effective barrier, mostly at unknown densities of dopant, by 0.26 eV, against 0.29 eV for guessing no change, and had the right sign for only 11 of the 15 that were 0.1 eV or more. No measurement tested the segregation energy from the semiconductor's interior, which site is lowest, the barriers themselves, or any value in HSE06 or at the lower density.", "numerical_checks": "In 24 cases at contacts, r²SCAN single points in VASP came within 0.08 eV of our DFT code's for one segregation energy each and any shift, and a finer k-mesh moved those by up to 0.04 eV. A longer search found no lower site for that energy but for a form of Se in Si that only a dense sheet can take. A slab thinner by a fifth moved four dopants' energies at one contact by up to 0.07 eV from the semiconductor's interior and 0.13 eV from the metal's.", "limits": "This is one ordered interface at 0 K, with one dopant atom in each cell. It has no steps, dislocations, vacancies, clusters or second phases, which can dominate a real sample, and nothing tests whether so much of the dopant would dissolve.", "interface": "Calculated figures here are r²SCAN's, unless another method is named. C49-TiSi₂ (space group Cmcm, with a = 3.53, b = 13.52 and c = 3.57 Å before straining) is laid with its (021) face on Si(110), and its [−1 0 0] direction along the semiconductor's [0 0 1]. The semiconductor has r²SCAN's own lattice, and the contact is strained to fit it, by +2.9% along that direction and +0.8% across it. That leaves it under a mean tension of 3.5 GPa, which a relaxed film lacks. That stress lowers a dopant's energy inside the contact by about 0.11 eV for each 5 Å³ that it adds, and does the opposite for one that shrinks the crystal. This orientation was picked because it fits a small cell, and needn't be the one in which a real film grows. The Si ends in a plane of 8 Si. The next plane has 1 Si, and the one over it 3 Si. The bonds from the semiconductor to the contact, up to 1.2 times the sum of the covalent radii, are 12 Si–Ti of 2.58 to 3.14 Å and 5 Si–Si of 2.30 to 2.45 Å. The slab has 29 Å of the semiconductor under 16 Å of the contact. The contact's far face is held on the strained crystal's sites, and is bare. Hydrogen closes every bond of the semiconductor's far face. The learned potential PET-MAD searched over where each crystal ends and how the two lie, with single atoms of Ti and Si added or removed, and r²SCAN relaxed 10 of its lowest structures. The lowest of those was taken. Short anneals with that potential then found no lower arrangement of the same atoms. The search may have missed a lower structure, and kept only abrupt ones, so any mixing or further reaction of the two crystals is left out. The structure wasn't compared with a measured one.", "definitions": "The segregation energy is that of the cell with Sb on the lowest site found at the interface, less that with it on the lowest found in one side's interior, both in place of Si. It is negative where the dopant prefers the interface, which reaches from about 4.9 Å under the boundary to 3.2 Å over it. The boundary is the height at which Si, below, meets C49-TiSi₂. The energies in sites count from that lowest site at the interface. Every cell is neutral and has one dopant, so in an interior too the dopants form a sheet. Its carriers can pass to the other side, 1 to 2 nm away, so that reference isn't a bulk crystal's at a set Fermi level. The shift is the doped cell's barrier for electrons less the clean cell's, from the electrostatic potential at the deep atoms of each side, so that it includes any band bending in the first 1 to 2 nm. The barrier for holes changes by as much the other way. A barrier lies between the Fermi level and a band edge of bulk Si, and is negative where the Fermi level is in that band. Sb was also tried in place of Ti or as an interstitial, with DFT only where the potential put that near the lowest. Sites that replace different atoms are compared at the chemical potentials that the crystals Si and TiSi₂ set.", "warnings": ["In r²SCAN the fit leaves C49-TiSi₂ under a mean tension of 3.5 GPa, which can move a misfitting dopant's energy there by tenths of an eV from a relaxed film's.", "Some of these results are doubtful; see the notes after them."], "dopant_density_in_1e14_per_cm2": 1.19, "segregation_energy_eV": {"from the interior of Si": {"r2SCAN": -1.43, "HSE06": -1.52}, "from the interior of C49-TiSi₂": {"r2SCAN": -1.53, "HSE06": -1.55}}, "electron_barrier_shift_eV": {"r2SCAN": -0.13, "HSE06": -0.15}, "lowest_site_at_the_interface": {"relaxed_in": "r2SCAN", "place": "the first atomic layer of Si", "sort": "in place of Si", "height_over_the_boundary_A": -0.7, "neighbours": "3 Si at 2.56 to 2.66 Å and 2 Ti at 2.98 to 3.15 Å", "replaces_atom": 117}, "partition_energy_eV": {"inside C49-TiSi₂ less inside Si": {"r2SCAN": 0.11, "HSE06": 0.02}}, "barriers_eV": {"r2SCAN": {"clean": {"for electrons": 0.41, "for holes": 0.37}, "doped": {"for electrons": 0.28, "for holes": 0.5}}, "HSE06": {"clean": {"for electrons": 0.56, "for holes": 0.59}, "doped": {"for electrons": 0.41, "for holes": 0.74}}}, "at_a_lower_density_in_r2SCAN": {"dopant_density_in_1e14_per_cm2": 0.6, "segregation_energy_eV": {"from the interior of Si": -1.4, "from the interior of C49-TiSi₂": -1.52}, "electron_barrier_shift_eV": -0.06, "neighbours_at_the_interface": "3 Si at 2.56 to 2.66 Å and 2 Ti at 2.95 to 3.13 Å"}, "sites": [{"relaxed_in": "r2SCAN", "place": "the interior of Si", "sort": "in place of Si", "height_over_the_boundary_A": -16.2, "neighbours": "4 Si at 2.56 to 2.57 Å", "replaces_atom": 59, "counts_as_the_interface": false, "energy_eV": {"r2SCAN": 1.43, "HSE06": 1.52}, "raises_the_upper_ends_levels_against_the_lowers_by_eV": {"r2SCAN": 0.49}}, {"relaxed_in": "r2SCAN", "place": "the fifth atomic layer of Si", "sort": "in place of Si", "height_over_the_boundary_A": -8.5, "neighbours": "4 Si at 2.56 to 2.58 Å", "replaces_atom": 68, "counts_as_the_interface": false, "energy_eV": {"r2SCAN": 1.29}, "raises_the_upper_ends_levels_against_the_lowers_by_eV": {"r2SCAN": 0.42}}, {"relaxed_in": "r2SCAN", "place": "the third atomic layer of Si", "sort": "in place of Si", "height_over_the_boundary_A": -4.6, "neighbours": "4 Si at 2.57 to 2.60 Å", "replaces_atom": 127, "counts_as_the_interface": true, "energy_eV": {"r2SCAN": 1.02, "HSE06": 1.02}, "electron_barrier_shift_eV": {"r2SCAN": -0.41, "HSE06": -0.55}}, {"relaxed_in": "r2SCAN", "place": "the first atomic layer of Si", "sort": "in place of Si", "height_over_the_boundary_A": -0.8, "neighbours": "3 Si at 2.53 to 2.65 Å and 2 Ti at 2.84 to 3.08 Å", "replaces_atom": 118, "counts_as_the_interface": true, "energy_eV": {"r2SCAN": 0.59}, "electron_barrier_shift_eV": {"r2SCAN": -0.15}}, {"relaxed_in": "r2SCAN", "place": "the first atomic layer of Si", "sort": "in place of Si", "height_over_the_boundary_A": -0.8, "neighbours": "3 Si at 2.58 to 2.63 Å and 2 Ti at 2.72 to 3.32 Å", "replaces_atom": 138, "counts_as_the_interface": true, "energy_eV": {"r2SCAN": 0.28}, "electron_barrier_shift_eV": {"r2SCAN": -0.15}}, {"relaxed_in": "r2SCAN", "place": "the first atomic layer of Si", "sort": "in place of Si", "height_over_the_boundary_A": -0.7, "neighbours": "3 Si at 2.56 to 2.66 Å and 2 Ti at 2.98 to 3.15 Å", "replaces_atom": 117, "counts_as_the_interface": true, "energy_eV": {"r2SCAN": 0.0, "HSE06": 0.0}, "electron_barrier_shift_eV": {"r2SCAN": -0.13, "HSE06": -0.15}}, {"relaxed_in": "r2SCAN", "place": "the second atomic layer of C49-TiSi₂", "sort": "in place of Si", "height_over_the_boundary_A": 0.6, "neighbours": "3 Si at 2.54 to 2.85 Å and 3 Ti at 2.74 to 3.02 Å", "replaces_atom": 139, "moved_off_that_site_A": 0.4, "counts_as_the_interface": true, "energy_eV": {"r2SCAN": 0.55}, "electron_barrier_shift_eV": {"r2SCAN": -0.03}}, {"relaxed_in": "r2SCAN", "place": "the interior of C49-TiSi₂", "sort": "in place of Si", "height_over_the_boundary_A": 10.2, "neighbours": "4 Si at 2.69 Å and 4 Ti at 2.73 to 2.75 Å", "replaces_atom": 204, "counts_as_the_interface": false, "energy_eV": {"r2SCAN": 1.53, "HSE06": 1.55}}], "change_in_an_electrons_potential_energy": {"about": "In r²SCAN, with the dopant on that lowest site: the median over the other atoms in slices of 4 Å, against the deep atoms of Si.", "height_over_the_boundary_A": [-30, -27, -22, -17, -13, -9, -6, -2, 2, 6, 10, 14, 16], "eV": [0.0, 0.0, 0.0, 0.0, 0.0, 0.0, 0.0, 0.03, 0.14, 0.13, 0.13, 0.13, 0.13]}, "structures": {"about": "Cartesian positions in Å, both relaxed in r²SCAN. The doped one has the lowest site at the interface, and began from PET-MAD's relaxed structure. Atoms count from 1.", "cell": [[7.6993, 5.4442, 0.0], [-7.6993, 5.4442, 0.0], [0.0, 0.0, 60.3723]], "boundary_z": 37.36, "held_atoms": [1, 2, 3, 4, 13, 14, 15, 16, 25, 26, 27, 28, 37, 38, 39, 40, 49, 50, 51, 52, 53, 54, 55, 56, 190, 191, 193, 194, 208, 209, 211, 212, 226, 227, 229, 230], "clean": ["Si -1.937 8.172 7.717", "Si -3.861 4.068 7.717", "Si 7.688 5.440 9.626", "Si -1.936 6.799 9.626", "Si 1.914 2.717 11.548", "Si -0.011 9.523 11.548", "Si 3.839 5.439 13.472", "Si 1.914 1.356 13.472", "Si -1.936 2.718 15.397", "Si 3.839 4.078 15.397", "Si -0.010 5.439 17.322", "Si 5.764 6.801 17.322", "Si 1.913 2.728 7.717", "Si -0.012 9.512 7.717", "Si 3.838 5.440 9.626", "Si 1.913 1.355 9.626", "Si -1.936 2.718 11.548", "Si 3.838 4.078 11.548", "Si -0.011 5.439 13.473", "Si 5.763 6.801 13.472", "Si 1.914 8.162 15.396", "Si -0.011 4.079 15.397", "Si -3.860 5.440 17.321", "Si 1.914 6.800 17.321", "Si 1.913 8.172 7.717", "Si -0.012 4.067 7.717", "Si -3.861 5.440 9.626", "Si 1.913 6.799 9.626", "Si -1.936 8.162 11.548", "Si -3.861 4.078 11.548", "Si 7.688 5.439 13.471", "Si -1.936 6.801 13.472", "Si 1.914 2.718 15.397", "Si -0.011 9.523 15.396", "Si 3.839 5.439 17.322", "Si 1.914 1.357 17.322", "Si -1.937 2.728 7.717", "Si 3.838 4.068 7.717", "Si -0.011 5.440 9.626", "Si 5.763 6.800 9.626", "Si 1.914 8.162 11.548", "Si -0.011 4.078 11.548", "Si -3.861 5.439 13.472", "Si 1.914 6.801 13.472", "Si -1.935 8.162 15.397", "Si -3.860 4.079 15.397", "Si 7.689 5.440 17.320", "Si -1.935 6.801 17.322", "H -1.936 7.305 6.500", "H -3.862 4.935 6.500", "H 1.913 1.861 6.501", "H -0.012 10.379 6.500", "H 1.913 7.305 6.500", "H -0.012 4.935 6.501", "H -1.936 1.861 6.501", "H 3.838 4.935 6.501", "Si 1.914 8.162 19.245", "Si -0.010 4.079 19.248", "Si -3.860 5.440 21.171", "Si 1.915 6.800 21.169", "Si -1.934 8.161 23.096", "Si -3.860 4.079 23.096", "Si 7.689 5.441 25.011", "Si -1.935 6.800 25.022", "Si 1.916 2.719 26.953", "Si -0.009 9.522 26.929", "Si 3.842 5.436 28.877", "Si 1.915 1.363 28.883", "Si -1.944 2.722 30.797", "Si 3.851 4.063 30.800", "Si -1.935 8.162 19.246", "Si -3.860 4.079 19.246", "Si 7.689 5.440 21.167", "Si -1.935 6.800 21.171", "Si 1.915 2.718 23.099", "Si -0.010 9.523 23.089", "Si 3.841 5.439 25.023", "Si 1.915 1.358 25.025", "Si -1.938 2.720 26.947", "Si 3.841 4.078 26.949", "Si -0.011 5.435 28.881", "Si 5.762 6.803 28.871", "Si 1.909 8.163 30.771", "Si -0.017 4.080 30.818", "Si -1.935 2.718 19.246", "Si 3.840 4.079 19.247", "Si -0.010 5.439 21.173", "Si 5.764 6.801 21.171", "Si 1.915 8.162 23.092", "Si -0.010 4.079 23.099", "Si -3.861 5.440 25.021", "Si 1.915 6.799 25.016", "Si -1.934 8.160 26.947", "Si -3.862 4.082 26.947", "Si 7.690 5.448 28.841", "Si -1.933 6.797 28.873", "Si 1.913 2.721 30.821", "Si -0.007 9.532 30.751", "Si 1.915 2.718 19.247", "Si -0.010 9.523 19.244", "Si 3.840 5.439 21.172", "Si 1.915 1.357 21.173", "Si -1.935 2.718 23.096", "Si 3.840 4.078 23.097", "Si -0.010 5.439 25.026", "Si 5.764 6.802 25.021", "Si 1.916 8.160 26.937", "Si -0.010 4.077 26.953", "Si -3.863 5.441 28.875", "Si 1.915 6.795 28.858", "Si -1.920 8.156 30.798", "Si -3.868 4.080 30.800", "Si -0.016 5.416 32.767", "Si -1.931 1.365 32.726", "Si 1.970 8.216 34.485", "Si 0.027 4.072 34.738", "Si -3.828 5.177 36.768", "Si 1.849 7.325 36.621", "Si -3.853 5.446 32.722", "Si 1.914 6.763 32.666", "Si -2.017 8.195 34.639", "Si -3.829 4.114 34.658", "Si 0.054 10.661 36.359", "Si -2.172 6.932 36.632", "Si -0.839 9.582 38.281", "Si 3.836 5.439 32.712", "Si 1.926 1.373 32.760", "Si -1.928 2.738 34.653", "Si 3.776 4.157 34.702", "Si 0.058 5.795 36.368", "Si -1.783 1.261 36.507", "Si -0.927 5.861 38.452", "Si -0.009 0.020 32.652", "Si -1.951 6.802 32.733", "Si 1.923 2.638 34.775", "Si -0.028 9.418 34.446", "Si 3.695 5.748 36.577", "Si -5.761 6.617 36.711", "Si -0.884 2.389 38.343", "Si 3.460 3.811 37.837", "Ti -5.907 4.203 38.712", "Ti -2.708 4.162 39.197", "Si 3.177 4.163 40.140", "Si -0.045 4.115 39.810", "Ti -4.298 4.145 41.910", "Ti -1.010 4.147 42.243", "Si 5.409 4.145 40.952", "Si 4.766 4.153 43.231", "Si 1.624 4.154 42.867", "Si 0.838 9.595 41.258", "Si -0.685 9.585 44.054", "Si -5.241 4.147 44.416", "Ti 1.734 5.842 38.792", "Ti 5.031 5.885 39.145", "Si -4.489 6.006 39.908", "Si -0.051 0.528 39.714", "Ti 3.397 5.990 41.942", "Ti 6.713 5.953 42.242", "Si -2.392 5.982 40.961", "Si -2.950 5.960 43.251", "Si -6.068 5.946 42.853", "Si 0.809 5.967 41.312", "Si -0.700 5.972 44.057", "Si 2.452 5.966 44.427", "Ti 1.697 2.385 38.980", "Ti -2.565 7.814 39.154", "Si 3.210 7.746 39.802", "Si 0.053 7.771 39.653", "Ti -4.312 7.763 41.951", "Ti -0.957 7.783 42.200", "Si -2.394 2.307 40.921", "Si -2.949 2.338 43.232", "Si 1.637 7.789 42.833", "Si 0.769 2.312 41.362", "Si -0.705 2.331 44.064", "Si 2.441 2.332 44.429", "Ti -2.641 4.148 45.071", "Ti 0.670 4.152 45.345", "Si -1.275 9.592 46.350", "Si 3.281 4.152 45.997", "Ti -0.986 4.150 48.174", "Ti 2.315 4.150 48.453", "Si 0.960 9.592 47.187", "Si 0.353 9.594 49.489", "Si 4.948 4.151 49.139", "Si -3.594 4.150 47.578", "Ti 0.708 4.150 51.285", "Ti 3.945 4.150 51.566", "Si -5.113 4.150 50.340", "Si -5.576 4.150 52.676", "Si -1.013 9.594 52.303", "Si -1.942 4.149 50.745", "Si -3.331 4.150 53.500", "Si -0.195 4.150 53.872", "Ti 5.056 5.967 45.069", "Ti 0.673 0.514 45.343", "Si -1.281 5.969 46.355", "Si -4.418 5.962 45.999", "Ti 6.713 5.965 48.174", "Ti -5.383 5.964 48.455", "Si 0.956 5.967 47.187", "Si 0.351 5.966 49.490", "Si -2.754 5.965 49.140", "Si 4.107 5.963 47.577", "Ti 0.708 0.521 51.285", "Ti -3.752 5.963 51.568", "Si 2.586 5.966 50.338", "Si 2.124 5.965 52.676", "Si -1.013 5.965 52.303", "Si 5.756 5.965 50.746", "Si 4.368 5.965 53.500", "Si -0.195 0.521 53.872", "Ti -2.647 7.779 45.061", "Ti 0.677 7.780 45.339", "Si -1.287 2.333 46.361", "Si 3.283 7.781 45.998", "Ti -0.986 7.781 48.173", "Ti 2.317 7.780 48.454", "Si 0.953 2.332 47.187", "Si 0.351 2.336 49.490", "Si -2.751 2.336 49.141", "Si -3.595 7.779 47.579", "Ti 0.707 7.780 51.285", "Ti 3.947 7.779 51.566", "Si 2.587 2.335 50.339", "Si 2.124 2.336 52.676", "Si -1.013 2.336 52.303", "Si -1.943 7.779 50.749", "Si -3.331 7.780 53.500", "Si -0.195 7.780 53.872"], "doped": ["Si -1.937 8.172 7.640", "Si -3.861 4.068 7.640", "Si 7.688 5.440 9.549", "Si -1.936 6.799 9.549", "Si 1.912 2.720 11.470", "Si -0.013 9.525 11.471", "Si 3.836 5.445 13.394", "Si 1.911 1.362 13.395", "Si -1.940 2.726 15.318", "Si 3.835 4.087 15.319", "Si -0.016 5.451 17.243", "Si 5.758 6.812 17.243", "Si 1.913 2.728 7.641", "Si -0.012 9.512 7.640", "Si 3.838 5.440 9.549", "Si 1.913 1.355 9.549", "Si -1.938 2.720 11.470", "Si 3.837 4.081 11.471", "Si -0.014 5.445 13.394", "Si 5.760 6.806 13.395", "Si 1.910 8.170 15.317", "Si -0.015 4.087 15.320", "Si -3.866 5.451 17.241", "Si 1.909 6.811 17.242", "Si 1.913 8.172 7.640", "Si -0.012 4.067 7.641", "Si -3.861 5.440 9.549", "Si 1.913 6.799 9.549", "Si -1.938 8.164 11.470", "Si -3.863 4.081 11.471", "Si 7.685 5.445 13.393", "Si -1.939 6.806 13.395", "Si 1.910 2.726 15.318", "Si -0.015 9.531 15.318", "Si 3.834 5.451 17.243", "Si 1.909 1.368 17.244", "Si -1.937 2.728 7.641", "Si 3.838 4.068 7.641", "Si -0.011 5.440 9.550", "Si 5.763 6.800 9.549", "Si 1.912 8.164 11.470", "Si -0.013 4.081 11.472", "Si -3.864 5.445 13.393", "Si 1.911 6.806 13.394", "Si -1.940 8.170 15.318", "Si -3.865 4.087 15.318", "Si 7.683 5.451 17.240", "Si -1.941 6.812 17.243", "H -1.936 7.305 6.424", "H -3.862 4.935 6.424", "H 1.913 1.861 6.424", "H -0.012 10.379 6.423", "H 1.913 7.305 6.424", "H -0.012 4.935 6.424", "H -1.936 1.861 6.424", "H 3.838 4.935 6.424", "Si 1.908 8.176 19.165", "Si -0.017 4.093 19.169", "Si -3.868 5.457 21.088", "Si 1.907 6.817 21.090", "Si -1.943 8.181 23.016", "Si -3.869 4.099 23.012", "Si 7.680 5.464 24.929", "Si -1.945 6.823 24.942", "Si 1.905 2.745 26.872", "Si -0.019 9.549 26.848", "Si 3.831 5.464 28.796", "Si 1.903 1.393 28.803", "Si -1.956 2.748 30.719", "Si 3.840 4.101 30.724", "Si -1.942 8.176 19.166", "Si -3.867 4.093 19.166", "Si 7.681 5.457 21.086", "Si -1.943 6.817 21.092", "Si 1.906 2.738 23.018", "Si -0.019 9.543 23.009", "Si 3.831 5.462 24.942", "Si 1.905 1.381 24.945", "Si -1.948 2.746 26.866", "Si 3.831 4.103 26.869", "Si -0.023 5.464 28.802", "Si 5.750 6.830 28.791", "Si 1.897 8.191 30.693", "Si -0.035 4.109 30.737", "Si -1.942 2.732 19.167", "Si 3.833 4.093 19.168", "Si -0.018 5.456 21.093", "Si 5.756 6.818 21.092", "Si 1.906 8.181 23.012", "Si -0.020 4.099 23.020", "Si -3.871 5.464 24.934", "Si 1.905 6.822 24.937", "Si -1.944 8.187 26.866", "Si -3.873 4.106 26.857", "Si 7.679 5.476 28.760", "Si -1.944 6.827 28.794", "Si 1.903 2.760 30.738", "Si -0.015 9.560 30.668", "Si 1.908 2.732 19.168", "Si -0.017 9.537 19.165", "Si 3.832 5.456 21.092", "Si 1.907 1.374 21.093", "Si -1.944 2.738 23.016", "Si 3.831 4.098 23.018", "Si -0.020 5.461 24.945", "Si 5.754 6.824 24.942", "Si 1.904 8.185 26.857", "Si -0.021 4.103 26.873", "Si -3.874 5.472 28.777", "Si 1.904 6.822 28.780", "Si -1.934 8.190 30.720", "Si -3.880 4.111 30.694", "Si -0.039 5.449 32.683", "Si -1.929 1.385 32.646", "Si 1.922 8.190 34.435", "Si 0.003 4.149 34.673", "Sb -3.797 5.197 36.694", "Si 1.864 7.369 36.615", "Si -3.869 5.499 32.595", "Si 1.892 6.783 32.583", "Si -2.026 8.277 34.546", "Si -3.846 4.036 34.411", "Si 0.003 10.679 36.317", "Si -2.005 7.160 36.613", "Si -0.850 9.572 38.258", "Si 3.824 5.474 32.639", "Si 1.909 1.425 32.684", "Si -1.908 2.741 34.582", "Si 3.756 4.218 34.640", "Si 0.064 5.840 36.362", "Si -1.809 1.293 36.471", "Si -0.927 5.827 38.454", "Si -0.003 0.052 32.565", "Si -1.961 6.846 32.661", "Si 1.895 2.712 34.691", "Si -0.024 9.475 34.373", "Si 3.687 5.759 36.553", "Si -5.932 6.773 36.667", "Si -0.882 2.381 38.333", "Si 3.442 3.828 37.833", "Ti -5.945 4.151 38.747", "Ti -2.675 4.148 39.246", "Si 3.171 4.161 40.139", "Si -0.033 4.103 39.821", "Ti -4.297 4.134 41.917", "Ti -1.003 4.136 42.254", "Si 5.410 4.132 40.942", "Si 4.769 4.143 43.228", "Si 1.628 4.143 42.870", "Si 0.834 9.577 41.265", "Si -0.685 9.576 44.057", "Si -5.240 4.139 44.420", "Ti 1.731 5.842 38.794", "Ti 5.030 5.883 39.144", "Si -4.503 5.985 39.924", "Si -0.054 0.511 39.705", "Ti 3.401 5.979 41.946", "Ti 6.714 5.941 42.242", "Si -2.388 5.976 40.966", "Si -2.948 5.951 43.254", "Si -6.067 5.935 42.855", "Si 0.811 5.960 41.315", "Si -0.697 5.964 44.061", "Si 2.453 5.956 44.431", "Ti 1.698 2.377 38.991", "Ti -2.563 7.803 39.134", "Si 3.220 7.730 39.798", "Si 0.045 7.756 39.661", "Ti -4.311 7.753 41.949", "Ti -0.962 7.771 42.209", "Si -2.389 2.291 40.933", "Si -2.949 2.327 43.238", "Si 1.636 7.778 42.837", "Si 0.771 2.296 41.369", "Si -0.703 2.321 44.067", "Si 2.442 2.323 44.433", "Ti -2.641 4.140 45.073", "Ti 0.671 4.142 45.347", "Si -1.276 9.585 46.352", "Si 3.282 4.144 45.999", "Ti -0.985 4.144 48.176", "Ti 2.315 4.145 48.454", "Si 0.959 9.585 47.189", "Si 0.352 9.591 49.491", "Si 4.948 4.146 49.140", "Si -3.593 4.144 47.579", "Ti 0.708 4.149 51.286", "Ti 3.944 4.147 51.567", "Si -5.113 4.146 50.341", "Si -5.576 4.150 52.676", "Si -1.013 9.594 52.304", "Si -1.943 4.146 50.747", "Si -3.331 4.150 53.500", "Si -0.195 4.150 53.872", "Ti 5.056 5.957 45.071", "Ti 0.674 0.506 45.346", "Si -1.281 5.962 46.358", "Si -4.418 5.954 46.001", "Ti 6.714 5.960 48.176", "Ti -5.383 5.959 48.457", "Si 0.957 5.961 47.189", "Si 0.351 5.962 49.491", "Si -2.753 5.961 49.141", "Si 4.107 5.957 47.578", "Ti 0.708 0.519 51.286", "Ti -3.753 5.960 51.569", "Si 2.586 5.962 50.339", "Si 2.124 5.965 52.676", "Si -1.013 5.965 52.304", "Si 5.756 5.962 50.748", "Si 4.368 5.965 53.500", "Si -0.195 0.521 53.872", "Ti -2.647 7.770 45.064", "Ti 0.678 7.773 45.342", "Si -1.286 2.326 46.363", "Si 3.284 7.773 46.000", "Ti -0.986 7.775 48.175", "Ti 2.318 7.775 48.456", "Si 0.953 2.325 47.189", "Si 0.351 2.332 49.493", "Si -2.751 2.331 49.143", "Si -3.595 7.773 47.580", "Ti 0.707 7.777 51.285", "Ti 3.947 7.777 51.567", "Si 2.587 2.331 50.340", "Si 2.124 2.336 52.676", "Si -1.013 2.336 52.304", "Si -1.944 7.776 50.751", "Si -3.331 7.780 53.500", "Si -0.195 7.780 53.872"]}, "notes_on_the_results": {"warnings": ["On some of the other sites r²SCAN's Fermi level reaches a band edge, which limits their shifts.", "In r²SCAN a site about halfway to the interior of Si differs from the like site there by −0.14 eV, so that reference depends on its depth or its neighbours."]}, "run_times": ["r²SCAN relaxation in our DFT code, 29 runs (230 to 231 atoms): 361 to 775 s each on 16 vCPUs (AMD EPYC).", "search of the dopant's sites with the learned potential PET-MAD (230 atoms): 1,521 s on 16 vCPUs (AMD EPYC).", "r²SCAN single point in our DFT code, 20 runs (2 to 230 atoms): 3 to 922 s each on 16 vCPUs (AMD EPYC).", "r²SCAN single point in our DFT code, 7 runs (230 to 460 atoms): 368 to 551 s each on 32 vCPUs (AMD EPYC).", "HSE06 single point in our DFT code, 5 runs (230 atoms): 450 to 838 s each on 60 vCPUs (AMD EPYC, Intel Xeon).", "HSE06 single point in our DFT code, 5 runs (230 atoms): 220 to 268 s each on 32 vCPUs (AMD EPYC).", "r²SCAN relaxation in our DFT code, 4 runs (460 atoms): 518 to 941 s each on 32 vCPUs (AMD EPYC).", "r²SCAN band edges of a bulk crystal in our DFT code, 2 runs (2 atoms): 5 s each on 16 vCPUs (AMD EPYC).", "HSE06 band edges of a bulk crystal in our DFT code (2 atoms): 7 s on 16 vCPUs (AMD EPYC)."]}